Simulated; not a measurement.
{"formula": "BaCaSn3", "space_group": "Cmcm", "property": "Mössbauer parameters", "of": {"nucleus": "119Sn"}, "method": {"name": "r²SCAN", "program": "dft", "known_error": "In our tests its isomer shifts missed 27 measured ones by 0.12 mm/s on average, and its splittings were typically a quarter off, and too large for tin(II)."}, "notes": ["The parameters are for atoms at rest. Velocities are for the γ ray of 23.87 keV. The splitting has the sign of eQVzz, for the excited level's tabulated quadrupole moment Q of −132 mb (Stone, IAEA, INDC(NDS)-0833, 2021). A site's number counts its element's sites in the structure's order.", "The isomer shift is against CaSnO₃ or SnO₂, from the density at the nucleus by a straight line that is fitted to the measured shifts of 27 sites. How well it ranks similar crystals hasn't been tested.", "Spin–orbit coupling is left out, which can move the gradients at and beside Sn. In our tests it moved some heavy elements' by next to nothing, and Bi's in Bi₂Se₃ by over half."], "caution": "The crystal's structure or ground state is in some doubt; see the notes after the results.", "structure": {"cell": {"a": 4.906, "b": 30.669, "c": 4.545}, "sites": [["Ba", "4c", 0, 0.0806, 0.25], ["Ca", "4c", 0, 0.7954, 0.25], ["Sn", "4c", 0, 0.3695, 0.25], ["Sn", "4c", 0, 0.4721, 0.25], ["Sn", "4c", 0, 0.6902, 0.25]], "relaxed_in": "r²SCAN", "starting_structure": "a calculated one from the Alexandria database"}, "values": {"sites": {"Sn1": {"isomer_shift_mm_per_s": 2.2, "quadrupole_splitting_mm_per_s": 1.21, "Vzz_1e21_V_per_m2": -14.6, "asymmetry": 0.06, "Vzz_axis": "along a"}, "Sn2": {"isomer_shift_mm_per_s": 2.38, "quadrupole_splitting_mm_per_s": -1.07, "Vzz_1e21_V_per_m2": 12.8, "asymmetry": 0.26, "Vzz_axis": "along b (towards a neighbouring Sn)"}, "Sn3": {"isomer_shift_mm_per_s": 2.04, "quadrupole_splitting_mm_per_s": 0.93, "Vzz_1e21_V_per_m2": -11.3, "asymmetry": 0.08, "Vzz_axis": "along a"}}, "mean_isomer_shift_mm_per_s": 2.21}, "ground_state": {"method": "r²SCAN", "program": "dft", "energy_above_hull_meV_per_atom": 58, "magnetic_order": "none"}, "notes_on_the_results": {"notes": ["By Löwdin's projections, Sn1's valence shell holds 1.43 s and 2.84 p electrons, of which the p orbital along the axis of Vzz holds 1.14 electrons, and the two across it 0.85 each on average; Sn2's valence shell holds 1.46 s and 2.70 p electrons, of which the p orbital along the axis of Vzz holds 0.79 electrons, and the two across it 0.96 each on average; Sn3's valence shell holds 1.46 s and 3.11 p electrons, of which the p orbital along the axis of Vzz holds 1.21 electrons, and the two across it 0.95 each on average. These counts move charge from anions to cations, so they compare only between sites with like neighbours, and to about 0.03 electron. In our tests such counts followed large changes of a gradient, but not always those of about 10%. In a few test crystals an s electron was worth about +3.6 mm/s of shift, and a p electron −0.4.", "The remaining notes are on the crystal's structure and ground state.", "Another structure of this formula, a measured one (COD 4308071) in space group Cmce, lies 46 meV per atom below the crystal."]}, "run_times": {"this_property": ["r²SCAN single point with electric field gradients, 2 runs (10 atoms): 27 s (630 k-points) and 30 s (1,152 k-points) on 16 vCPUs (Intel Xeon).", "r²SCAN single point (10 atoms, 288 k-points): 63 s on 4 vCPUs (Intel Xeon).", "Together these used 19 vCPU-minutes."]}}